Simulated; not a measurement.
{"formula": "KTaV2O8", "space_group": "Pnma", "property": "relaxed structure and formation energy", "method": {"name": "r²SCAN", "program": "dft", "known_error": "On oxides and halides in our tests, it missed measured formation enthalpies by 0.07 eV per atom and volumes by 1% on average. Its competing phases and elements may have used any of our builds. Put on one zero, their energies agreed within 0.13 meV per atom in nine of ten, but about one magnetic run in fifty ended in another state."}, "notes": ["The values with spin–orbit coupling rest on a further run, with no atom moved. All the others leave it out.", "The hull is built from a list of measured and predicted phases of these elements, in the same method. Most of those were relaxed by a learned potential and then loosely by DFT, which in a few left the potential's cell as it was.", "In our tests the cohesive energies of 22 transition metals missed by 0.4 eV per atom on average, and a compound carries its elements' errors in proportion.", "A label such as V1 counts that element's sites, in the structure's order.", "The formation energy is relative to bcc K, bcc Ta, bcc V and O₂ molecules.", "In a chromate or an alkali metal's vanadate, the gap in r²SCAN can be too wide, as four were by 15 to 23% in our tests."], "structure": {"cell": {"a": 15.111, "b": 5.583, "c": 8.632}, "sites": [["K", "4c", 0.1249, 0.25, 0.0498], ["Ta", "4c", 0.3786, 0.25, 0.1763], ["V", "4c", 0.2122, 0.25, 0.4766], ["V", "4c", 0.4765, 0.25, 0.7867], ["O", "4c", 0.1306, 0.25, 0.3578], ["O", "4c", 0.3109, 0.25, 0.3697], ["O", "4c", 0.3936, 0.25, 0.6698], ["O", "4c", 0.4429, 0.25, 0.9782], ["O", "8d", 0.0432, 0.0014, 0.759], ["O", "8d", 0.2044, 0.5075, 0.5905]], "relaxed_in": "r²SCAN", "before_relaxation": {"source": "a calculated one from the Materials Project", "space_group": "Pnma", "cell": {"a": 15.19, "b": 5.669, "c": 8.72}, "sites": [["K", "4c", 0.1234, 0.25, 0.0516], ["Ta", "4c", 0.3822, 0.25, 0.1874], ["V", "4c", 0.2138, 0.25, 0.4877], ["V", "4c", 0.4723, 0.25, 0.792], ["O", "4c", 0.1342, 0.25, 0.3613], ["O", "4c", 0.3158, 0.25, 0.3826], ["O", "4c", 0.3818, 0.25, 0.6891], ["O", "4c", 0.4474, 0.25, 0.9892], ["O", "8d", 0.0376, 0.0003, 0.7663], ["O", "8d", 0.2006, 0.5086, 0.6015]]}}, "values": {"formation_energy_eV_per_atom": -2.723, "energy_above_hull_meV_per_atom": 0, "cohesive_energy_eV_per_atom": 6.13, "band_gap_eV": 3.19, "gap_is_direct": false, "least_direct_gap_eV": 3.23, "density_g_per_cm3": 4.1, "volume_Å3_per_atom": 15.17, "magnetic_order": "none", "formation_energy_with_spin_orbit_eV_per_atom": -2.722, "band_gap_with_spin_orbit_eV": 3.17, "least_direct_gap_with_spin_orbit_eV": 3.22, "dimensions_of_bonding": 3, "is_polar": false, "nearest_neighbours_Å": {"V–O": 1.6, "Ta–O": 1.96, "K–O": 2.66}, "neighbours": {"K": "11 O at 2.66 to 3.34 Å [2 more O at 3.94 to 3.98 Å]", "Ta": "6 O (1 at 1.96, 3 at 1.97 and 2 at 1.99 Å) [TaO₆ octahedron]", "V1 and V2": "4 O at 1.60 to 1.76 Å [VO₄ tetrahedron, angles 104 to 112°]", "O1": "1 V at 1.60 Å and 1 K at 2.66 Å", "O2 and O5": "1 V at 1.75 to 1.76 Å, 1 Ta at 1.96 to 1.97 Å (V–O–Ta 146 to 153°) and 2 K at 3.12 to 3.34 Å", "O3": "1 V at 1.61 Å and 2 K at 2.99 Å", "O4": "1 V at 1.73 Å and 1 Ta at 1.97 Å (V–O–Ta 167°)", "O6": "1 V at 1.75 Å, 1 Ta at 1.99 Å (V–O–Ta 144°) and 1 K at 2.93 Å"}, "shortest_distances_of_other_pairs_Å": {"Ta–V": 3.56, "K–V": 3.67, "K–Ta": 3.98}, "lowest_mixture_of_other_formulas": [{"formula": "K3V5O14", "space_group": "P31m", "share_of_atoms": 0.5, "formation_energy_eV_per_atom": -2.544, "structure_is_from": "the Materials Project"}, {"formula": "TaVO5", "space_group": "Pnma", "share_of_atoms": 0.371, "formation_energy_eV_per_atom": -2.834, "structure_is_from": "the Materials Project"}, {"formula": "K2Ta4O11", "space_group": "R-3c", "share_of_atoms": 0.129, "formation_energy_eV_per_atom": -3.022, "structure_is_from": "the Materials Project"}], "energy_above_that_mixture_meV_per_atom": -10}, "notes_on_the_results": {"notes": ["DFT reaches this structure both by itself and after a learned potential has taken the relaxation's first steps. No distortion of lower symmetry was looked for, except any that an order of spins or orbitals brings, so the crystal may be unstable against one.", "Through its 6 O, Ta shares corners with 6 V. Through its 4 O, each V shares corners with 3 Ta. That count leaves out K.", "Another structure of this formula, one from our own calculations in space group P-3m1, lies 1 meV per atom above the crystal, which counts as a tie, and its volume is about 7% larger.", "The relaxed crystal is itself among the listed phases, one from the Materials Project, and the Materials Project or the COD lists a sample in its space group.", "No moments survive from a start with parallel spins.", "The band gap is indirect, from a point near k = (0, 0.36, 0.42) to a point near k = (0, 0.27, 0). The least direct gap lies at a point near k = (0, 0.3, 0). Here k is in the reciprocal axes of the conventional cell."]}, "run_times": {"relaxation_and_ground_state": ["The learned potential PET-OMat, first guess at the structure, which DFT may not use (48 atoms): 14 s on 4 vCPUs (Intel Xeon).", "r²SCAN single point, 3 runs (48 atoms): from 14 s (12 k-points, spin-polarised) to 39 s (60 k-points) on 16 vCPUs (Intel Xeon), summing to 69 s.", "r²SCAN single point (48 atoms, 12 k-points): 28 s on 4 vCPUs (Intel Xeon).", "r²SCAN relaxation, 2 runs (48 atoms, 12 k-points): 13 s (5 steps) and 41 s (11 steps) on 16 vCPUs (Intel Xeon).", "r²SCAN single point with band energies, 3 runs (48 atoms, 12 k-points): from 15 s (bands at 32 k-points) to 51 s (bands at 37 k-points) on 16 vCPUs, summing to 88 s.", "r²SCAN+SOC single point with band energies (48 atoms, 12 k-points, bands at 15 k-points): 25 s on 16 vCPUs (AMD EPYC).", "Together these used 66 vCPU-minutes."]}}